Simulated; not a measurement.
{"formula": "Zr8N5", "space_group": "P-4m2", "property": "relaxed structure and formation energy", "method": {"name": "r²SCAN", "program": "dft", "known_error": "On compounds other than oxides and halides in our tests, it missed measured formation enthalpies by 0.06 eV per atom and volumes by 1.6% on average. Its competing phases and elements may have used any of our builds. Put on one zero, their energies agreed within 0.13 meV per atom in nine of ten, but about one magnetic run in fifty ended in another state."}, "notes": ["A learned potential took the relaxation's first steps, and DFT finished it. No distortion of lower symmetry was looked for, except any that an order of spins or orbitals brings, so the crystal may be unstable against one.", "The hull is built from a list of measured and predicted phases of these elements, in the same method. Most of those were relaxed by a learned potential and then loosely by DFT, which in a few left the potential's cell as it was.", "In our tests the cohesive energies of 22 transition metals missed by 0.4 eV per atom on average, and a compound carries its elements' errors in proportion.", "The states at the Fermi level are averaged over about 0.1 eV.", "A label such as Zr1 counts that element's sites, in the structure's order.", "The formation energy is relative to ω-Zr (lower in r²SCAN than its usual form) and N₂ molecules.", "Our list of phases has no other structure of this formula, so none was compared."], "structure": {"cell": {"a": 4.564, "c": 9.342}, "sites": [["Zr", "2e", 0, 0, 0.2421], ["Zr", "2f", 0.5, 0.5, 0.2561], ["Zr", "2g", 0, 0.5, 0.0135], ["Zr", "2g", 0, 0.5, 0.4858], ["N", "1a", 0, 0, 0], ["N", "1b", 0.5, 0.5, 0], ["N", "1c", 0.5, 0.5, 0.5], ["N", "2g", 0, 0.5, 0.2469]], "relaxed_in": "r²SCAN", "before_relaxation": {"source": "a calculated one, made by putting other elements into a structure from the Materials Project or the Crystallography Open Database and relaxing it with the learned potential PET-OMat", "space_group": "P-4m2", "cell": {"a": 4.577, "c": 9.321}, "sites": [["Zr", "2e", 0, 0, 0.2408], ["Zr", "2f", 0.5, 0.5, 0.2547], ["Zr", "2g", 0, 0.5, 0.0135], ["Zr", "2g", 0, 0.5, 0.487], ["N", "1a", 0, 0, 0], ["N", "1b", 0.5, 0.5, 0], ["N", "1c", 0.5, 0.5, 0.5], ["N", "2g", 0, 0.5, 0.2486]]}}, "values": {"formation_energy_eV_per_atom": -1.525, "energy_above_hull_meV_per_atom": 31, "cohesive_energy_eV_per_atom": 6.87, "band_gap_eV": 0.0, "states_at_fermi_level_per_eV_per_atom": 0.44, "unenhanced_sommerfeld_coefficient_mJ_per_K2_per_mol_of_atoms": 1.04, "density_g_per_cm3": 6.82, "volume_Å3_per_atom": 14.97, "magnetic_order": "none", "dimensions_of_bonding": 3, "is_polar": false, "nearest_neighbours_Å": {"Zr–N": 2.18}, "neighbours": {"Zr1 and Zr4": "3 N at 2.23 to 2.29 Å and 12 Zr at 3.13 to 3.42 Å", "Zr2": "4 N (3 at 2.28 and 1 at 2.39 Å) and 12 Zr at 3.13 to 3.40 Å", "Zr3": "5 N (1 at 2.18 and 4 at 2.29 Å) and 12 Zr at 3.13 to 3.40 Å", "N1 and N3": "6 Zr at 2.26 to 2.29 Å", "N2": "6 Zr (4 at 2.29 and 2 at 2.39 Å)", "N4": "6 Zr (1 at 2.18, 1 at 2.23 and 4 at 2.28 Å)"}, "lowest_mixture_of_other_formulas": [{"formula": "Zr2N", "space_group": "P4_2/mnm", "share_of_atoms": 0.692, "formation_energy_eV_per_atom": -1.38, "structure_is_from": "the Materials Project"}, {"formula": "ZrN", "space_group": "P6_3/mmc", "share_of_atoms": 0.308, "formation_energy_eV_per_atom": -1.953, "structure_is_from": "our own calculations"}], "energy_above_that_mixture_meV_per_atom": 31}, "notes_on_the_results": {"notes": ["Through their 3 N, Zr1 and Zr4 each share edges with 2 Zr, and corners with 11 Zr (Zr–N–Zr 90 to 180°). Through its 4 N, Zr2 shares edges with 4 Zr, and corners with 12 Zr (Zr–N–Zr 90 to 180°). Through its 5 N, Zr3 shares edges with 8 Zr, and corners with 9 Zr (Zr–N–Zr 93 to 180°).", "The ZrN in the mixture lies 16 meV per atom below a measured form, which is in space group Fm-3m (COD 1538058).", "No lower state came from starting with parallel or opposed spins."]}, "run_times": {"relaxation_and_ground_state": ["r²SCAN single point, 11 runs (13 atoms): from 15 s (192 k-points, light settings) to 51 s (192 k-points, spin-polarised, light settings) on 4 vCPUs (AMD EPYC), summing to 5.3 min.", "r²SCAN single point, 3 runs (26 atoms, spin-polarised, light settings): from 21 s (98 k-points) to 28 s (96 k-points) on 16 vCPUs (AMD EPYC), summing to 77 s.", "r²SCAN relaxation (13 atoms, 192 k-points, 5 steps): 12 s on 16 vCPUs (AMD EPYC).", "r²SCAN single point with band energies (13 atoms, 216 k-points, bands at 121 k-points): 39 s on 16 vCPUs (AMD EPYC).", "Together these used 55 vCPU-minutes."]}}